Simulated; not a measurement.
{"formula": "K2NaHgF6", "space_group": "P2_1/c", "property": "refractive index and optical absorption", "method": {"name": "r²SCAN by independent particles, moved to HSE06's gap, without excitons, local fields, phonons or spin–orbit coupling", "program": "dft", "known_error": "We have no test on magnets, and in our tests on 54 other crystals with direct gaps over 1.2 eV, it missed the refractive index measured below the gap by 3% on average."}, "notes": ["The onsets share the error of HSE06's gap. We have no test on such magnets, and in our tests on 44 magnetic insulators of 3d metals HSE06 missed the measured gap by 0.7 eV on average.", "The remaining notes are on the crystal's structure and ground state.", "r²SCAN can choose the wrong magnetic order, or give one to a crystal that really has none."], "caution": "Some of these results are doubtful; see the notes after them.", "values": {"refractive_index_at_long_wavelengths": 1.69, "electronic_permittivity": 2.86, "refractive_index_at_589_nm": 1.64, "refractive_index_at_589_nm_by_polarisation": {"at 10° from a": 1.51, "along b": 1.64, "at 25° from c": 1.77}, "birefringence_at_long_wavelengths": 0.128, "birefringence_at_589_nm": 0.261, "abbe_number": null, "onset_of_direct_absorption_at_1_per_μm_eV": 1.41, "onset_above_band_gap_eV": 0.02, "onset_of_direct_absorption_at_10_per_μm_eV": 1.49, "direct_absorption_at_589_nm_per_μm": 0, "efficiency_of_an_ideal_solar_cell_0.5_μm_thick_by_direct_absorption_percent": 17.9}, "structure": {"cell": {"a": 6.186, "b": 6.193, "c": 10.22, "beta": 124.78}, "sites": [["K", "4e", 0.2261, 0.0434, 0.7419], ["Na", "2a", 0, 0, 0], ["Hg", "2d", 0.5, 0, 0.5], ["F", "4e", 0.159, 0.2179, 0.4541], ["F", "4e", 0.2608, 0.7261, 0.4595], ["F", "4e", 0.3447, 0.0249, 0.2588]], "relaxed_in": "r²SCAN", "starting_structure": "a calculated one from the Alexandria database"}, "ground_state": {"method": "r²SCAN", "program": "dft", "energy_above_hull_meV_per_atom": 0, "magnetic_order": "ferromagnetic", "kind_of_order_is_decided_in_this_method": false}, "notes_on_the_results": {"notes": ["Every transition is moved up by 1.10 eV, which makes the least direct gap 1.39 eV, as in HSE06. That is also its band gap.", "The transition across r²SCAN's least direct gap, at Γ, is forbidden or nearly so: its Kane energy 2|p|²/m is under 0.01 eV. No transition at that point up to 3.0 eV higher has a mean Kane energy of 1 eV.", "The polarisations' onsets lie close together: their spread, from where one reaches 1 per μm to where all do, is 0.06 eV.", "Up to 8 eV, the mean ε₂, smoothed by 0.1 eV, has peaks of 1.9 at 1.6 eV, 1.7 at 2.6 eV, 1.3 at 3.9 eV and 4.0 at 4.6 eV.", "The mean index rises by 0.6430 from 656 to 486 nm, for an Abbe number of 1.0, which doesn't count, since the crystal absorbs at or near those wavelengths.", "Sunlight (AM1.5G) offers 33.2 mA/cm² above the band gap of 1.39 eV, of which a film 500 nm thick on a mirror, with no reflection at its front, absorbs 18.0. With only the radiative loss of a perfect absorber with that gap, a film's efficiency would be 17.9%. That is as uncertain as the absorption near the edge.", "The shift exceeds the gap that it corrects, so the strength of the absorption near the edge is uncertain. Where that absorption is strong, the index is uncertain too, even at long wavelengths. In a magnet one shift for all transitions is crude, and those within an ion's own shell, which colour many such crystals, are missing. If p, d or f levels of Hg form a band edge, spin–orbit coupling mixes them, which can brighten a weak or forbidden transition, though not one that parity forbids.", "The remaining notes are on the crystal's structure and ground state.", "The magnetic order is undecided, since the lowest states are too close to rank with confidence.", "The gap depends on the order: in r²SCAN and on the same k-points, another state, with opposed spins and no net moment, has a gap that is 0.06 eV wider.", "In r²SCAN, a gap as narrow as this crystal's is often half the real one, or less."]}, "run_times": {"this_property": ["HSE06 single point with band energies (20 atoms, 24 k-points, bands at 4 k-points, spin-polarised): 55 s on 16 vCPUs (Intel Xeon).", "r²SCAN single point with independent-particle optics (20 atoms, 120 k-points, 60-point k-mesh for the optics, 156 bands, k·p interpolation between the k-points, spin-polarised): 59 s on 16 vCPUs (Intel Xeon).", "r²SCAN single point with independent-particle optics (20 atoms, 120 k-points, 1 k-point for the optics, 24 empty bands, spin-polarised): 50 s on 16 vCPUs (Intel Xeon).", "Together these used 44 vCPU-minutes."]}}